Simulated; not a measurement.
{"formula": "Ba3GeCl2", "space_group": "Immm", "property": "plasma frequency and Fermi velocity", "method": {"name": "r²SCAN+rVV10", "program": "The DFT code and BoltzTraP2 26.3.1", "known_error": "In our tests on 28 metals, its plasma frequencies missed the measured ones by 13% in the median and were mostly too high, most of all in the magnets Fe and FeSn, at 1.7 and 2.6 times the measured."}, "notes": ["BoltzTraP2 interpolated the bands from 438 irreducible k-points. The sums over the Fermi surface are at 300 K, without spin–orbit coupling. The plasma frequency is Drude's, unscreened. All electrons are taken to have one mean free path λ, which isn't calculated. Correlations that make electrons heavier are left out."], "caution": "Some of these results are doubtful; see the notes after them.", "values": {"plasma_frequency_eV": 0.84, "rms_fermi_velocity_1e5_m_per_s": 2.64, "resistivity_times_mean_free_path_1e-16_ohm_m2": 195, "lowest_plasma_frequency_eV": 0.74, "highest_plasma_frequency_eV": 0.91, "resistivity_times_mean_free_path_along_best_axis_1e-16_ohm_m2": 175, "resistivity_times_mean_free_path_along_worst_axis_1e-16_ohm_m2": 241}, "structure": {"cell": {"a": 4.78, "b": 6.523, "c": 13.652}, "sites": [["Ba", "2a", 0, 0, 0], ["Ba", "4i", 0, 0, 0.3402], ["Ge", "2d", 0.5, 0, 0.5], ["Cl", "4j", 0.5, 0, 0.1656]], "relaxed_in": "r²SCAN+rVV10", "starting_structure": "a calculated one, made by putting other elements into a structure from the Materials Project or the Crystallography Open Database and relaxing it with the learned potential PET-OMat"}, "ground_state": {"method": "r²SCAN+rVV10", "program": "dft", "energy_above_hull_meV_per_atom": 21, "magnetic_order": "none"}, "notes_on_the_results": {"notes": ["The plasma frequency is 0.91 eV along b, 0.87 along a and 0.74 along c, with a root mean square of 0.84. On their own k-mesh, these sums have 0.14 states per eV and atom at the Fermi level.", "The resistivity times λ is 175 × 10⁻¹⁶ Ω m² along b, 182 along a and 241 along c, with a harmonic mean of 195.", "In this method it has few carriers, whose number rests on a slight overlap of the bands, so these figures are only rough."]}, "run_times": {"this_property": ["r²SCAN+rVV10 single point with band energies (6 atoms, 240 k-points, bands at 66 k-points): 20 s on 4 vCPUs (Intel Xeon).", "r²SCAN+rVV10 single point with band energies, 4 runs (6 atoms, 240 k-points): from 8 s (bands at 438 k-points) to 15 s (bands at 320 k-points) on 16 vCPUs, summing to 45 s.", "BoltzTraP2, band interpolation and Boltzmann transport, 3 runs (6 atoms, 4 bands): from 2 s (66 irreducible k-points) to 3 s (171 irreducible k-points) on 4 vCPUs (AMD EPYC), summing to 7 s.", "Together these used 14 vCPU-minutes."]}}